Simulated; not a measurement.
{"formula": "Mg2Zr5O12", "space_group": "P-1", "property": "electronic permittivity and Born charges", "method": {"name": "HSE06 perturbation theory, with the ions held, on the structure from r²SCAN", "program": "dft", "known_error": "In our tests of HSE06 on 19 crystals without moments, the electronic permittivity was typically 2% from the measured one, and at worst 35% too low."}, "notes": ["The indices and the reflectance, at normal incidence, hold well below the gap and above the vibrations, and the polarisability is by Clausius and Mossotti's relation. A single permittivity is a mean over directions, and the single index and the reflectance follow from the mean electronic permittivity. The principal indices are listed lowest first, and the birefringence is their spread.", "Tensors have x along a and y in the plane of a and b, and a Born tensor is that of the atom at its site's listed position, with a row for each direction of the field. An element's sites are numbered in the structure's order.", "The structure's stability wasn't tested in HSE06.", "The remaining notes are on the crystal's structure and ground state.", "The gap in r²SCAN is typically 20 to 30% too narrow, by our tests."], "structure": {"cell": {"a": 6.071, "b": 6.171, "c": 12.417, "alpha": 99.52, "beta": 99.45, "gamma": 98.89}, "sites": [["Mg", "2i", 0.0965, 0.1372, 0.4097], ["Mg", "2i", 0.3614, 0.6789, 0.9538], ["Zr", "2i", 0.1135, 0.1457, 0.9116], ["Zr", "2i", 0.1784, 0.3908, 0.6808], ["Zr", "2i", 0.2011, 0.3858, 0.1798], ["Zr", "2i", 0.3646, 0.6998, 0.4491], ["Zr", "2i", 0.4868, 0.9929, 0.7523], ["O", "2i", 0.0529, 0.413, 0.8356], ["O", "2i", 0.0727, 0.8129, 0.4594], ["O", "2i", 0.0786, 0.8197, 0.9565], ["O", "2i", 0.0868, 0.4187, 0.3397], ["O", "2i", 0.1635, 0.064, 0.7106], ["O", "2i", 0.189, 0.0531, 0.1909], ["O", "2i", 0.3136, 0.421, 0.039], ["O", "2i", 0.3278, 0.4511, 0.5473], ["O", "2i", 0.4101, 0.674, 0.7813], ["O", "2i", 0.4265, 0.6816, 0.2847], ["O", "2i", 0.4347, 0.0829, 0.4101], ["O", "2i", 0.441, 0.1098, 0.9092]], "relaxed_in": "r²SCAN", "starting_structure": "a calculated one from the Materials Project"}, "values": {"electronic_permittivity": 4.11, "refractive_index": 2.03, "principal_refractive_indices": [1.998, 2.034, 2.052], "birefringence": 0.054, "reflectance_below_the_gap": 0.115, "electronic_polarisability_Å3_per_formula_unit": 27.0, "electronic_permittivity_tensor": [[4.12, -0.07, -0.08], [-0.07, 4.08, -0.03], [-0.08, -0.03, 4.14]], "born_charges_e": [{"site": "Mg1", "mean": 2.25, "tensor": [[2.18, -0.05, -0.02], [0.06, 2.41, 0.11], [-0.03, 0.09, 2.17]]}, {"site": "Mg2", "mean": 2.28, "tensor": [[2.37, 0.03, 0.16], [0.1, 2.17, -0.12], [0.06, -0.03, 2.29]]}, {"site": "Zr1", "mean": 4.99, "tensor": [[4.8, 0.46, 0.04], [0.43, 5.15, -0.39], [-0.36, -0.05, 5.02]]}, {"site": "Zr2", "mean": 5.06, "tensor": [[5.43, 0.17, -0.04], [0.5, 4.72, -0.07], [-0.43, -0.15, 5.03]]}, {"site": "Zr3", "mean": 5.0, "tensor": [[4.71, -0.5, -0.23], [-0.51, 4.88, 0.82], [-0.18, 0.33, 5.41]]}, {"site": "Zr4", "mean": 5.03, "tensor": [[5.12, -0.21, 0.07], [-0.14, 4.8, -0.11], [0.55, -0.02, 5.16]]}, {"site": "Zr5", "mean": 5.38, "tensor": [[5.45, -0.49, -0.64], [-1.08, 5.56, -0.57], [-0.28, -0.41, 5.15]]}, {"site": "O1", "mean": -2.63, "tensor": [[-2.42, 0.85, 0.28], [0.81, -2.96, 0.77], [0.18, 0.63, -2.5]]}, {"site": "O2", "mean": -2.4, "tensor": [[-3.29, 0.27, -0.32], [0.13, -1.88, -0.39], [-0.29, -0.31, -2.04]]}, {"site": "O3", "mean": -2.36, "tensor": [[-2.07, -0.2, 0.19], [-0.27, -2.52, -0.09], [0.36, 0.07, -2.48]]}, {"site": "O4", "mean": -2.43, "tensor": [[-2.66, 0.34, 0.09], [0.3, -2.06, -0.1], [0, -0.2, -2.56]]}, {"site": "O5", "mean": -2.42, "tensor": [[-2.59, 0.56, -0.15], [0.52, -2.75, 0.34], [-0.23, 0.37, -1.91]]}, {"site": "O6", "mean": -2.61, "tensor": [[-3.05, 0.11, -0.94], [0.08, -2.9, -0.08], [-1.0, -0.01, -1.88]]}, {"site": "O7", "mean": -2.39, "tensor": [[-1.91, -0.39, 0.25], [-0.36, -1.91, -0.02], [0.43, -0.1, -3.35]]}, {"site": "O8", "mean": -2.67, "tensor": [[-2.75, -0.05, 0.64], [-0.03, -2.51, 1.0], [0.68, 1.02, -2.75]]}, {"site": "O9", "mean": -2.52, "tensor": [[-2.28, -0.39, -0.33], [-0.41, -3.41, -0.25], [-0.37, -0.33, -1.88]]}, {"site": "O10", "mean": -2.58, "tensor": [[-2.13, -0.53, 0.17], [-0.23, -2.95, -0.05], [0.09, -0.1, -2.67]]}, {"site": "O11", "mean": -2.55, "tensor": [[-1.82, -0.23, 0.14], [-0.16, -2.38, -0.57], [0.04, -0.43, -3.46]]}, {"site": "O12", "mean": -2.43, "tensor": [[-3.1, 0.25, 0.66], [0.25, -1.46, -0.2], [0.8, -0.35, -2.73]]}]}, "ground_state": {"method": "r²SCAN", "program": "dft", "energy_above_hull_meV_per_atom": 44, "magnetic_order": "none"}, "run_times": {"this_property": ["HSE06 single point (38 atoms, 9 k-points): 23 s on 16 vCPUs (AMD EPYC).", "HSE06 DFPT permittivity and Born charges with their ground state (38 atoms, 9 k-points, further k-points of its own for the field's response): 2.7 min on 16 vCPUs (AMD EPYC).", "Together these used 50 vCPU-minutes."]}}